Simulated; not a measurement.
{"formula": "CrAsO4", "space_group": "Imma", "property": "surface energy and band edges", "of": {"face": "(0 1 1)", "terminations": ["2 O, with Cr at 0.56 Å, O at 0.97 Å and 2 As at 1.59 Å beneath it as cut", "2 O, with O at 0.96 Å and 2 As at 1.59 Å beneath it as cut"]}, "method": {"name": "r²SCAN+U (U = 1 eV on Cr) on a slab", "program": "dft"}, "notes": ["The cut isn't flat, but goes round some atoms.", "The cut breaks 8.9 Cr–O (1.96 to 1.99 Å) bonds per nm², for the two new faces together.", "The slab's two sides differ, so its energy and stress are their means, and any pair of numbers is in the order of the terminations.", "With a U, the d or f electrons at a face may have several states, and no other was sought.", "The slab is bare and stoichiometric. A learned potential (PET-OMat) chose its cut.", "The remaining notes are on the crystal's structure and ground state.", "A real form can lie above another if it is made at high pressure or temperature. DFT can also misrank two forms, as r²SCAN puts rutile above anatase, and hcp Co above bcc.", "In our tests on oxides, the gap in r²SCAN with a U missed measured ones by 0.5 eV on average, and was about as often too wide as too narrow.", "r²SCAN+U can choose the wrong magnetic order, or give one to a crystal that really has none."], "caution": "Some of these results are doubtful; see the notes after them.", "structure": {"cell": {"a": 10.622, "b": 13.338, "c": 6.499}, "sites": [["Cr", "4a", 0, 0, 0], ["Cr", "8g", 0.25, 0.1357, 0.25], ["As", "4e", 0, 0.25, 0.061], ["As", "8g", 0.25, 0.5742, 0.25], ["O", "8h", 0, 0.144, 0.9248], ["O", "8i", 0.1287, 0.25, 0.2199], ["O", "16j", 0.1357, 0.0184, 0.2078], ["O", "16j", 0.2146, 0.1414, 0.5452]], "relaxed_in": "r²SCAN+U (U = 1 eV on Cr)", "starting_structure": "a calculated one from the Materials Project", "slab": {"atoms": 108, "thickness_A": 17.5, "surface_cell": {"a": 9.12, "b": 9.12, "gamma": 108.8}}}, "values": {"mean_surface_energy_J_per_m2": null, "ionisation_energy_eV": null, "electron_affinity_eV": null}, "ground_state": {"method": "r²SCAN+U", "program": "dft", "energy_above_hull_meV_per_atom": 17, "magnetic_order": "ferrimagnetic", "kind_of_order_is_decided_in_this_method": false}, "notes_on_the_results": {"notes": ["As cut, the slab has an electric field inside, from a polar cut or from charge that passes between its sides, and it wasn't relaxed. Another termination of this face needn't have one. Such a field tilts a slab's levels, and makes its energy depend on its thickness. So its figures are unreliable, and none is given as a value.", "The remaining notes are on the crystal's structure and ground state.", "The crystal lies 17 meV per atom above another structure of this formula, one from our own calculations in space group Pbcn.", "The magnetic order is undecided, since the lowest states are too close to rank with confidence.", "The gap depends on the order: in r²SCAN+U and on the same k-points, another state, with opposed spins and no net moment, has a gap that is 0.16 eV narrower."], "on_the_method": {"known_error": "None applies, since it gives no value."}}, "run_times": {"this_property": ["The learned potential PET-OMat, first guess at the structure, which DFT may not use (36 atoms): 9 s on 4 vCPUs (Intel Xeon).", "The learned potential PET-OMat, screening and relaxations of candidate slabs, 5 runs: from 2.4 min (at most 96 atoms, 1 face) to 9.5 min (at most 200 atoms, 8 faces) on 16 vCPUs, summing to 26 min.", "r²SCAN+U single point, 31 runs (spin-polarised): from 21 s (36 atoms, 32 k-points) to 21 min (108 atoms, 45 k-points, cell with vacuum) on 16 vCPUs (AMD EPYC), summing to 3.1 h.", "r²SCAN+U relaxation in a fixed cell, 8 runs (spin-polarised, cell with vacuum): from 1.7 min (72 atoms, 6 k-points, 6 steps) to 12 min (108 atoms, 24 k-points, 7 steps) on 16 vCPUs (AMD EPYC), summing to 35 min.", "r²SCAN+U single point with band energies, 3 runs (spin-polarised): from 18 s (36 atoms, 24 k-points, bands at 1 k-point) to 12 min (108 atoms, 54 k-points, bands at 14 k-points, cell with vacuum) on 16 vCPUs (AMD EPYC), summing to 17 min.", "HSE06 single point with band energies (36 atoms, 24 k-points, bands at 3 k-points, spin-polarised): 96 s on 32 vCPUs (AMD EPYC).", "HSE06 single point (72 atoms, 2 k-points, spin-polarised, cell with vacuum): 2.5 min on 16 vCPUs (AMD EPYC).", "HSE06 single point, 2 runs (72 atoms, spin-polarised, cell with vacuum): 11 min (8 k-points) and 29 min (9 k-points) on 32 vCPUs (AMD EPYC).", "Together these used 94 vCPU-hours.", "These runs were for 8 cuts of its faces together."]}}